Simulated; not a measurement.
{"formula": "Ba3Rh2RuO9", "space_group": "R3m", "property": "refractive index and optical absorption", "method": {"name": "r²SCAN by independent particles, moved to HSE06's gap, without excitons, local fields, phonons or spin–orbit coupling", "program": "dft", "known_error": "We have no test on magnets, and in our tests on 54 other crystals with direct gaps over 1.2 eV, it missed the refractive index measured below the gap by 3% on average."}, "notes": ["The onsets share the error of HSE06's gap. In our one test on a magnet of a 4d or 5d metal HSE06's gap was about 2 eV wider than the measured one, and in 44 magnetic insulators of 3d metals it missed by 0.7 eV on average.", "The remaining notes are on the crystal's structure and ground state.", "r²SCAN can choose the wrong magnetic order, or give one to a crystal that really has none."], "caution": "Some of these results are doubtful; see the notes after them.", "values": {"refractive_index_at_long_wavelengths": 2.82, "electronic_permittivity": 7.95, "refractive_index_at_589_nm": 2.91, "refractive_index_at_589_nm_by_polarisation": {"across c": 3.14, "along c": 2.82}, "birefringence_at_long_wavelengths": 0.794, "birefringence_at_589_nm": 0.319, "abbe_number": null, "onset_of_direct_absorption_at_1_per_μm_eV": 1.51, "onset_above_band_gap_eV": 0.11, "onset_of_direct_absorption_at_10_per_μm_eV": 1.65, "direct_absorption_at_589_nm_per_μm": 17, "efficiency_of_an_ideal_solar_cell_0.5_μm_thick_by_direct_absorption_percent": 29.1}, "structure": {"cell": {"a": 5.762, "c": 21.682}, "sites": [["Ba", "3a", 0, 0, 0], ["Ba", "3a", 0, 0, 0.2146], ["Ba", "3a", 0, 0, 0.4362], ["Rh", "3a", 0, 0, 0.7189], ["Rh", "3a", 0, 0, 0.835], ["Ru", "3a", 0, 0, 0.6018], ["O", "9b", 0.1567, 0.8433, 0.7776], ["O", "9b", 0.1636, 0.8364, 0.5535], ["O", "9b", 0.1779, 0.8221, 0.3258]], "relaxed_in": "r²SCAN", "starting_structure": "a guess, made by putting other elements into another crystal's structure, and relaxing or resizing it with learned potentials"}, "ground_state": {"method": "r²SCAN", "program": "dft", "energy_above_hull_meV_per_atom": 0, "magnetic_order": "ferromagnetic", "kind_of_order_is_decided_in_this_method": false}, "notes_on_the_results": {"notes": ["Every transition is moved up by 1.23 eV, which makes the least direct gap 1.46 eV, as in HSE06. The band gap in HSE06 is 1.40 eV, and without phonons nothing is absorbed between the two.", "The transition across r²SCAN's least direct gap, at Γ, is forbidden or nearly so: its Kane energy 2|p|²/m is under 0.01 eV. No transition at that point up to 3.0 eV higher has a mean Kane energy of 1 eV.", "The polarisations' onsets lie close together: their spread, from where one reaches 1 per μm to where all do, is 0.01 eV.", "Up to 8 eV, the mean ε₂, smoothed, has 5 peaks, of which the lowest in energy and the most prominent are 6.4 at 1.9 eV, 9.1 at 2.4 eV, 6.4 at 5.2 eV and 6.7 at 6.0 eV.", "Light of 589 nm lies above the direct gap, so the index there is the real part of a complex one, which we haven't tested and which can change fast with the wavelength. The mean index doesn't rise from 656 nm to 486, where it is 3.31 and 2.32, so it has no Abbe number.", "Sunlight (AM1.5G) offers 33.0 mA/cm² above the band gap of 1.40 eV, of which a film 500 nm thick on a mirror, with no reflection at its front, absorbs 28.9 by direct transitions. With only the radiative loss of a perfect absorber with that gap, a film's efficiency would be 29.1%. That is as uncertain as the absorption near the edge.", "The shift exceeds the gap that it corrects, so the strength of the absorption near the edge is uncertain. Where that absorption is strong, the index is uncertain too, even at long wavelengths. In a magnet one shift for all transitions is crude, and those within an ion's own shell, which colour many such crystals, are missing.", "HSE06 can hold up moments and open a false gap in a compound of a 4d or 5d metal that is really a metal, as many ruthenates and molybdates are.", "The remaining notes are on the crystal's structure and ground state.", "The magnetic order is undecided, since the lowest states are too close to rank with confidence.", "The Ru ions lie on a symmetry axis and, by a rough count from the net moment, may have their d level partly filled, and no run started from a Jahn–Teller distortion that alternates from ion to ion. So r²SCAN could have missed a gap that needs such a distortion, or an order of the orbitals or charges.", "Without a U, the gap in r²SCAN of a compound with moments on an open d shell can be several times too narrow.", "The ground state leaves out spin–orbit coupling, which is strong on Ru, and can change or remove the moments, and with them the order and any gap."]}, "run_times": {"this_property": ["HSE06 single point with band energies (15 atoms, 49 k-points, bands at 4 k-points, spin-polarised): 92 s on 16 vCPUs (AMD EPYC).", "r²SCAN single point with independent-particle optics, 2 runs (15 atoms, 500 k-points, spin-polarised): 38 s (1 k-point for the optics, 48 empty bands) and 12 min (76 empty bands) on 16 vCPUs (AMD EPYC).", "Together these used 3.9 vCPU-hours."]}}